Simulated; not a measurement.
{"formula": "Mn2FeO4", "space_group": "C2/m", "property": "electric field gradients and quadrupole couplings", "method": {"name": "r²SCAN+U (U = 1.7 eV on Mn and 2.5 eV on Fe)", "program": "dft", "known_error": "In our tests on 74 crystals, none a known magnet or with a U, 83 quadrupole couplings lay typically 10% from the measured ones, but small ones can be far off, and in four salts with nearly degenerate d orbitals Fe's Mössbauer splittings were mostly 1.6 to 3 times too large."}, "notes": ["The gradients are for atoms at rest. Vzz is the tensor's principal value of largest size. A coupling is the size of eQVzz/h, for the isotope's tabulated quadrupole moment Q (Stone, IAEA, INDC(NDS)-0833, 2021). A site's number counts its element's sites in the structure's order.", "The gradients are those of the magnetic state, whose order, uneven filling of the orbitals or slight distortion can give a site a gradient or an asymmetry that the structure's symmetry forbids. Where it makes a site's atoms differ, the largest is given. An NQR line leaves out the hyperfine field of that order, which would split it.", "The remaining notes are on the crystal's structure and ground state.", "r²SCAN+U can choose the wrong magnetic order, or give one to a crystal that really has none."], "caution": "Some of these results are doubtful; see the notes after them.", "values": {"sites": {"Mn1": {"Vzz_1e21_V_per_m2": -2.0, "asymmetry": 0.71, "Vzz_axis": "at 41° to its shortest bond (to O)", "isotope": "55Mn", "quadrupole_coupling_size_MHz": 16.0, "highest_NQR_line_MHz": 4.43}, "Mn2": {"Vzz_1e21_V_per_m2": -1.36, "asymmetry": 0.91, "Vzz_axis": "at 81° to its shortest bond (to O)", "isotope": "55Mn", "quadrupole_coupling_size_MHz": 10.9, "highest_NQR_line_MHz": 2.91}, "Mn3": {"Vzz_1e21_V_per_m2": 0.66, "asymmetry": 0.99, "isotope": "55Mn", "quadrupole_coupling_size_MHz": 5.29, "highest_NQR_line_MHz": 1.4}, "Fe": {"Vzz_1e21_V_per_m2": -1.0, "asymmetry": 0.11}, "O1": {"Vzz_1e21_V_per_m2": 2.39, "asymmetry": 0.69, "isotope": "17O", "quadrupole_coupling_size_MHz": 1.48, "highest_NQR_line_MHz": 0.413}, "O2": {"Vzz_1e21_V_per_m2": 2.39, "asymmetry": 0.98, "isotope": "17O", "quadrupole_coupling_size_MHz": 1.48, "highest_NQR_line_MHz": 0.393}, "O3": {"Vzz_1e21_V_per_m2": 3.48, "asymmetry": 0.95, "isotope": "17O", "quadrupole_coupling_size_MHz": 2.16, "highest_NQR_line_MHz": 0.575}}}, "structure": {"cell": {"a": 10.616, "b": 5.868, "c": 5.912, "beta": 123.25}, "sites": [["Mn", "2a", 0, 0, 0], ["Mn", "2c", 0, 0, 0.5], ["Mn", "4e", 0.25, 0.25, 0], ["Fe", "4i", 0.3744, 0, 0.6138], ["O", "4i", 0.2425, 0, 0.2281], ["O", "4i", 0.2537, 0, 0.7666], ["O", "8j", 0.0016, 0.2349, 0.7336]], "relaxed_in": "r²SCAN+U (U = 1.7 eV on Mn and 2.5 eV on Fe)", "starting_structure": "a calculated one from the Materials Project"}, "ground_state": {"method": "r²SCAN+U", "program": "dft", "energy_above_hull_meV_per_atom": 37, "magnetic_order": "ferrimagnetic", "kind_of_order_is_decided_in_this_method": false}, "notes_on_the_results": {"notes": ["By Löwdin's projections, Mn1's d orbitals hold 5.21 electrons, and dxy + dx²−y² − (dxz + dyz)/2 − dz² is −0.01, with z along the axis of Vzz; Mn2's d orbitals hold 5.05 electrons, and dxy + dx²−y² − (dxz + dyz)/2 − dz² is −0.36, with z along the axis of Vzz; Mn3's d orbitals hold 5.13 electrons, and dxy + dx²−y² − (dxz + dyz)/2 − dz² is −0.14, with z along the axis of Vzz. These counts move charge from anions to cations, so they compare only between sites with like neighbours, and to about 0.03 electron. A positive imbalance makes Vzz more positive, but uneven p orbitals, which aren't counted, often outweigh it.", "At Fe, O1, O2 and O3, a coarser mesh of k-points may change the gradient by up to a quarter, or by 0.04 × 10²¹ V/m² where it is small.", "Where the asymmetry is near 1, Vzz's sign and axis say little.", "The remaining notes are on the crystal's structure and ground state.", "The crystal's relaxation began in space group Cm with 14 atoms in the primitive cell, and ended within 0.03 Å of the higher symmetry of space group C2/m.", "Another structure of this formula, one from the Materials Project in space group Imma, lies 18 meV per atom below the crystal.", "The electrons with a U may settle in several states, and this is the lowest that a search found in this cell.", "The crystal comes out as a metal with its U, which suits insulators: a U favours moments, and an order of charges or orbitals that would open a gap can be missed."]}, "run_times": {"this_property": ["r²SCAN+U single point with electric field gradients, 2 runs (14 atoms, spin-polarised): 57 s (576 k-points) and 2.2 min (1,296 k-points) on 16 vCPUs (AMD EPYC).", "r²SCAN+U single point (14 atoms, 576 k-points, spin-polarised): 67 s on 16 vCPUs (AMD EPYC).", "Together these used 69 vCPU-minutes."]}}